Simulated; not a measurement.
{"property": "adsorption energy", "adsorbate": "SiH3(NEt2)", "adsorbate_name": "(diethylamino)silane", "adsorbate_formula": "C4H13NSi", "surface": "bare TiN(100)", "series": ["Adsorption of the monoaminosilanes on bare TiN(100), changing the amino group", "Adsorption of SiH3(NEt2) on the metals, nitrides and oxides that meet in selective deposition, changing the surface"], "definition": "The energy of the slab with one adsorbate, less those of the relaxed clean slab and the free adsorbate, so that a negative one means binding. It has no zero-point, thermal or spin–orbit term.", "method": "Plane-wave PAW DFT, with a dipole correction and Gaussian smearing of 0.2 eV, extrapolated to none. r²SCAN+rVV10 relaxed the slabs at a cutoff of 570 eV with a shifted 2×2 mesh, and their energies are single points with a Γ-centred 3×3 mesh. rev-vdW-DF2 and vdW-DF2 each relaxed the lowest structure and its references again, with no search of its own (so a looser form may be lower in it) and with the slab scaled to its own lattice, at 510 eV (570 for vdW-DF2). The free adsorbate is in a box, at Γ with 0.01 eV of smearing, relaxed from a conformer that the learned potential OrbMol chose. The DFT code's cutoffs are the middle of a smooth edge, and its single points have its search for lower electronic states. The slab's runs have no spin.", "slab": "The slab was cut from the bulk crystal, with 4 atomic layers. The lowest 2 are held at the bulk's places. Its cell has 52 Ti and 52 N, and one adsorbate on one side, which is 0.86 per nm².", "search": "The learned potential PET-MAD with D3 and another learned potential proposed poses from 240 starts and 48 further moves. DFT took a few steps in 10 trials, and went on to relax 4. The search was for the whole molecule, and didn't look for its reactions, whose products may lie much lower. Starts were put in contact, so a barrier may lie between the gas and a structure here.", "known_errors": "Against 5 measured energies of small molecules on RuO₂, IrO₂ and TiN, r²SCAN+rVV10 failed our check. It missed them by 0.47 eV on average (41% of their mean), mostly binding too strongly. The other methods' errors in the energies were 31% in rev-vdW-DF2, 17% in vdW-DF2 and 36% in RPBE. None of those adsorbates had Si. Against the RPA on its own structures, on Cu, Ru, Mo and TiN, r²SCAN+rVV10 bound molecules more strongly by 0.42 eV on average (44%, in 38 cases), and atoms and radicals by 0.45 eV (12%, in 17). rev-vdW-DF2 did so by 21% and 13%. In 70 random cases, two searches that were at least as thorough as this one differed by over 0.05 eV in five (by up to 1.2 eV, or about 50%), and in a sixth only one of them found a minimum with the molecule whole. So a lower structure is missed in a few per cent or more. In 25 cases, 1.3 to 2 times the area moved the energy by 0.02 eV on average (1%), and 0.19 at most. On ten metallic faces two more held layers moved CO's and O's energies by 0.06 eV on average (2%), and by 0.13 at most. ", "adsorption_energy_eV": {"r²SCAN+rVV10": -1.91, "rev-vdW-DF2": -1.57, "vdW-DF2": -0.9}, "agreement": "The 3 functionals agree on the sign. They span 1.01 eV, or 53% of r²SCAN+rVV10's value.", "log10_of_the_desorption_rate_per_s": {"about": "Only an estimate, which takes the binding energy for the barrier. Its prefactor of 1e16 per second is assumed, and could be off by two or three powers of ten. Each 0.1 eV of error in the energy is about another, and r²SCAN+rVV10 mostly binds too strongly, so the true rate is probably higher, and may lie outside the range. A reaction may come first.", "150 °C": {"r²SCAN+rVV10": -7, "range_over_the_functionals": [-7, 5]}, "300 °C": {"r²SCAN+rVV10": -1, "range_over_the_functionals": [-1, 8]}}, "in_r²SCAN+rVV10": {"geometry": {"about": "A bond here is a distance within 0.4 Å of the sum of two covalent radii, or 0.3 Å with H.", "binding": "Its Si is bonded to 1 N of the surface; 2 of its H are each bonded to 1 Ti of the surface; its N is bonded to 1 Ti of the surface.", "bonds_to_the_surface": {"adsorbate Si (which had bonds to 3 H and 1 N) to surface N (which had bonds to 5 Ti)": {"ang": [1.75], "bond_index_ICOBI": [0.76]}, "adsorbate H (which had bonds to 1 Si) to surface Ti (which had 5 N among its neighbours)": {"ang": [1.98, 2.0], "bond_index_ICOBI": [0.2, 0.2]}, "adsorbate N (which had bonds to 2 C and 1 Si) to surface Ti (which had 5 N among its neighbours)": {"ang": [2.49], "bond_index_ICOBI": [0.23]}}, "height_of_its_lowest_Si_over_the_outermost_N_and_Ti_ang": 1.8, "its_most_changed_bonds_free_and_adsorbed_ang": {"Si–H": [[1.484, 1.625], [1.496, 1.624], [1.484, 1.528]], "Si–N": [[1.716, 1.804]], "C–N": [[1.459, 1.485], [1.46, 1.478]]}, "angles_free_and_adsorbed_deg": {"at its bonded N": [[116.2, 119.2, 119.9], [111.6, 117.5, 118.4]]}, "largest_move_in_the_slab_but_for_H_ang": {"Ti": 0.15}, "shortest_distance_to_its_periodic_images_ang": 5.07}, "parts_of_the_energy_eV": {"straining_the_slab": 0.41, "straining_the_adsorbate": 2.48, "between_its_periodic_images_without_the_slab": -0.01, "joining_the_two_in_those_shapes": -4.79}, "rVV10's_term_within_the_whole_eV": -0.63, "bader_charges_e": {"net_on_the_adsorbate's_atoms": 0.09, "at_its_closest_bonds_before_and_after": {"adsorbate Si (which had bonds to 3 H and 1 N)": [2.9, 2.96], "surface N (which had bonds to 5 Ti)": [-1.78, -2.08], "adsorbate H (which had bonds to 1 Si)": [-0.72, -0.7], "adsorbate N (which had bonds to 2 C and 1 Si)": [-1.54, -1.48]}}, "dipole_of_the_free_adsorbate_debye": 1.23, "work_function_clean_and_covered_eV": [2.78, 2.65], "d_band_centre_of_the_clean_site_from_the_fermi_level_eV": {"Ti": 0.83}, "other_relaxed_structures": [{"binding": "Its Si is bonded to 1 N of the surface; 2 of its H are each bonded to 1 Ti of the surface; its N is bonded to 1 Ti of the surface.", "closest_bonds": ["adsorbate Si (which had bonds to 3 H and 1 N) to surface N (which had bonds to 5 Ti), 1.75 Å", "adsorbate H (which had bonds to 1 Si) to surface Ti (which had 5 N among its neighbours), 1.97 Å"], "energy_from_the_same_zero_eV": -1.85}, {"binding": "Its N is bonded to 1 Ti of the surface; 1 of its H is bonded to 1 Ti of the surface.", "closest_bonds": ["adsorbate N (which had bonds to 2 C and 1 Si) to surface Ti (which had 5 N among its neighbours), 2.51 Å", "adsorbate H (which had bonds to 1 Si) to surface Ti (which had 5 N among its neighbours), 2.16 Å"], "energy_from_the_same_zero_eV": -1.16}], "structure": {"about": "In Å, from the slab's nearest atom, with z along the outward normal.", "cell_ang": [[10.77, 0.0, 0.0], [0.0, 10.77, 0.0], [0.0, 0.0, 27.0]], "adsorbate": ["Si 0.00 -0.03 1.75", "H -1.60 -0.30 1.82", "H 1.59 0.28 1.83", "H -0.26 1.36 2.32", "C 1.66 -1.50 4.48", "C 1.58 -1.98 3.04", "N 0.29 -1.70 2.37", "C -0.83 -2.38 3.05", "C -0.65 -3.88 3.21", "H 2.66 -1.68 4.87", "H 0.95 -2.01 5.13", "H 1.47 -0.43 4.53", "H 2.37 -1.51 2.45", "H 1.76 -3.06 2.98", "H -1.72 -2.20 2.46", "H -1.01 -1.93 4.04", "H 0.08 -4.14 3.98", "H -1.60 -4.34 3.49", "H -0.30 -4.34 2.28"], "nearest_atoms_of_the_slab": ["N 0.00 0.00 0.00", "Ti -2.17 -0.43 -0.08", "Ti 2.17 0.40 -0.07", "N 2.50 -1.69 -0.01", "Ti 0.43 -2.21 -0.06", "N -1.66 -2.52 -0.01", "N 0.84 -4.18 0.02", "Ti -0.42 2.18 -0.13", "Ti -1.25 -4.60 -0.14", "N -2.49 1.66 0.00", "N 1.66 2.48 0.00", "N -4.15 -0.85 0.03", "N 4.16 0.82 0.03", "N -0.83 -6.63 0.03", "Ti -3.73 -2.93 -0.14", "Ti 2.92 -3.74 -0.15", "Ti 4.59 -1.27 -0.15", "Ti 1.26 -6.21 -0.15", "N -3.32 -4.99 0.01", "Ti 0.00 -0.02 -2.12", "Ti -4.58 1.23 -0.14"]}}, "as_the_other_functionals_relaxed_it": {"rev-vdW-DF2": {"lattice_longer_by_percent": 0.1, "bond_from_its_Si_to_N_ang": 1.76}, "vdW-DF2": {"lattice_longer_by_percent": 2.5, "bond_from_its_Si_to_N_ang": 1.78}}, "orbital_levels_from_the_vacuum_eV": {"about": "An empty level within 1.2 eV of the vacuum is left out.", "r²SCAN+rVV10": {"free_adsorbate": {"highest_filled": -5.28}}}, "runs_below": "They are those on the slab with its adsorbate, and any that ran out of memory. The references' had like inputs, and are left out with their warnings. The first steps were stopped after six on purpose, which the DFT code can call a failure.", "run_times": ["relaxations with a learned potential, and not DFT (123 atoms): 38 s on one shared H100.", "search for poses with the learned potential PET-MAD-S 1.6.0 and D3 (123 atoms): 984 s on 16 vCPUs (Intel Xeon).", "r²SCAN+rVV10 first steps from several poses in the DFT code, 3 runs (123 atoms): 527 to 1,007 s each on 8 vCPUs (AMD EPYC).", "r²SCAN+rVV10 relaxation, 4 runs (123 atoms): 89 to 378 s each on 8 vCPUs (AMD EPYC).", "r²SCAN+rVV10 single point, 3 runs (123 atoms): 221 to 454 s each on 16 vCPUs (AMD EPYC, Intel Xeon).", "run in the DFT code that needed more memory: 362 s on 8 vCPUs (AMD EPYC).", "rev-vdW-DF2 relaxation (123 atoms): 191 s on 8 vCPUs (AMD EPYC).", "rev-vdW-DF2 single point (123 atoms): 73 s on 16 vCPUs (AMD EPYC).", "vdW-DF2 relaxation (123 atoms): 822 s on 8 vCPUs (Intel Xeon).", "vdW-DF2 single point (123 atoms): 147 s on 16 vCPUs (Intel Xeon)."]}